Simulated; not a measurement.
{"formula": "Sr3Cr2TiO9", "space_group": "C2", "property": "effective masses", "method": {"name": "r²SCAN+U without spin–orbit coupling or phonons, as the bare bands' conductivity masses, averaged over each edge's carriers at 300 K", "program": "The DFT code and BoltzTraP2 26.3.1"}, "notes": ["A carrier's mass is the harmonic mean over directions.", "The distance to the next band is the least at one k-point, among the states within 0.1 eV of the edge.", "The moments are held in their order, which a real crystal may have lost at 300 K. Another order, even of nearly the same energy, can halve or double a heavy mass.", "These masses can depend strongly on the U, and with the same U two codes differed by a quarter in one of our tests. Real carriers in such a crystal may hop as small polarons, which are left out.", "The remaining notes are on the crystal's structure and ground state.", "The crystal's structure is within 0.1 Å of space group C2/m.", "r²SCAN+U can choose the wrong magnetic order, or give one to a crystal that really has none.", "With a U, an order of the d orbitals can distort a crystal far more than it really does."], "caution": "Some of these results are doubtful; see the notes after them.", "structure": {"cell": {"a": 9.383, "b": 5.472, "c": 6.668, "beta": 90.81}, "sites": [["Sr", "2a", 0, 0, 0], ["Sr", "4c", 0.1675, 0.4999, 0.6682], ["Cr", "4c", 0.1659, 0.4982, 0.1635], ["Ti", "2b", 0, 0.0029, 0.5], ["O", "2a", 0, 0.5048, 0], ["O", "4c", 0.0819, 0.2468, 0.3309], ["O", "4c", 0.0834, 0.7431, 0.3303], ["O", "4c", 0.1717, 0.9982, 0.6692], ["O", "4c", 0.248, 0.2582, 0.0018]], "relaxed_in": "r²SCAN+U (U = 1 eV on Cr and 1.4 eV on Ti)", "starting_structure": "a calculated one from the Alexandria database"}, "values": {"electron_mass_mₑ": 14, "electron_masses_by_direction_mₑ": {"at 3° from the normal to the bc plane": 8.7, "along b": 15, "at 3° from c": 39}, "electron_density_of_states_mass_mₑ": 18, "effective_density_of_conduction_states_at_300_K_per_cm3": 1.9e+21, "distance_to_the_next_conduction_band_of_its_spin_eV": 0.0, "hole_mass_mₑ": 4.2, "hole_masses_by_direction_mₑ": {"along b": 1.8, "at 11° from [10−1]": 8.0, "at 8° from [101]": 41}, "hole_density_of_states_mass_mₑ": 8.0, "effective_density_of_valence_states_at_300_K_per_cm3": 5.7e+20, "distance_to_the_next_valence_band_of_its_spin_eV": 0.03}, "ground_state": {"method": "r²SCAN+U", "program": "dft", "energy_above_hull_meV_per_atom": 17, "magnetic_order": "antiferromagnetic"}, "notes_on_the_results": {"notes": ["HSE06 puts a band edge in another valley, so the masses may differ from these.", "The gap of these bands, 0.71 eV, is well under HSE06's, 2.27, but HSE06 can overstate the gaps of such compounds, so either may be the nearer.", "The magnetic cell is twice as large as the crystal's primitive cell. That folds the bands, so the next band can be the same one, brought from another wavevector.", "The remaining notes are on the crystal's structure and ground state.", "The crystal's relaxation began in space group P-3m1 with 15 atoms in the primitive cell, and didn't keep that symmetry.", "In our tests on oxides of tetravalent or pentavalent Cr, so narrow a gap in r²SCAN with a U was typically a quarter of HSE06's. So it may be several times too narrow, though the only one that we could set against measurement was too wide."], "on_the_method": {"known_error": "We have no test on magnets or on bands as narrow as its electrons' and holes', whose masses depend strongly on the functional and the U, and whose real carriers often hop as small polarons."}}, "run_times": {"this_property": ["r²SCAN+U single point with band energies, 6 runs (30 atoms, 135 k-points, spin-polarised): from 38 s (bands at 1 k-point) to 4.9 min (bands at 320 k-points) on 16 vCPUs (AMD EPYC), summing to 18 min.", "BoltzTraP2, band interpolation and Boltzmann transport (30 atoms, 16 bands, 552 irreducible k-points): 7 s on 4 vCPUs (AMD EPYC).", "Together these used 4.9 vCPU-hours."]}}